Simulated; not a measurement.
{"formula": "Bi2MoSbO8", "space_group": "Cmmm", "property": "effective masses", "method": {"name": "r²SCAN+U without spin–orbit coupling or phonons, as the bare bands' conductivity masses, averaged over each edge's carriers at 300 K", "program": "The DFT code and BoltzTraP2 26.3.1", "known_error": "We have no test on magnets, whose masses depend strongly on the functional and the U."}, "notes": ["A carrier's mass is the harmonic mean over directions.", "The distance to the next band is the least at one k-point, among the states within 0.1 eV of the edge.", "Spin–orbit coupling on its heavy atoms can change the masses markedly.", "The moments are held in their order, which a real crystal may have lost at 300 K. Another order, even of nearly the same energy, can halve or double a heavy mass.", "These masses can depend strongly on the U, and with the same U two codes differed by a quarter in one of our tests. Real carriers in such a crystal may hop as small polarons, which are left out.", "The remaining notes are on the crystal's structure and ground state.", "The gap in r²SCAN+U may be too narrow, but a U on Mo or W can also open a gap in a crystal that is really a metal.", "r²SCAN+U can choose the wrong magnetic order, or give one to a crystal that really has none.", "A U can give moments to a compound with one d electron that really has none, as it does the metal SrVO₃, and VO₂, whose ions really pair."], "values": {"electron_mass_mₑ": 0.94, "electron_masses_by_direction_mₑ": {"along a": 0.61, "along c": 0.74, "along b": 4.6}, "electron_density_of_states_mass_mₑ": 1.7, "effective_density_of_conduction_states_at_300_K_per_cm3": 5.7e+19, "distance_to_the_next_conduction_band_of_its_spin_eV": 0.18, "hole_mass_mₑ": 0.69, "hole_masses_by_direction_mₑ": {"along b": 0.42, "along a": 0.59, "along c": 3.9}, "hole_density_of_states_mass_mₑ": 1.5, "effective_density_of_valence_states_at_300_K_per_cm3": 4.6e+19, "distance_to_the_next_valence_band_of_its_spin_eV": 0.02}, "structure": {"cell": {"a": 7.128, "b": 7.236, "c": 6.557}, "sites": [["Bi", "4k", 0, 0, 0.2512], ["Mo", "2b", 0.5, 0, 0], ["Sb", "2c", 0.5, 0, 0.5], ["O", "4g", 0.2423, 0, 0], ["O", "4h", 0.2184, 0, 0.5], ["O", "8n", 0, 0.3266, 0.2569]], "relaxed_in": "r²SCAN+U (U = 2.7 eV on Mo)", "starting_structure": "a calculated one from the Alexandria database"}, "ground_state": {"method": "r²SCAN+U", "program": "dft", "energy_above_hull_meV_per_atom": 143, "magnetic_order": "antiferromagnetic"}, "notes_on_the_results": {"notes": ["The magnetic cell is twice as large as the crystal's primitive cell. That folds the bands, so the next band can be the same one, brought from another wavevector."]}, "run_times": {"this_property": ["r²SCAN+U single point with band energies, 6 runs (24 atoms, 128 k-points, spin-polarised): from 16 s (bands at 33 k-points) to 1.7 min (bands at 320 k-points) on 16 vCPUs (AMD EPYC), summing to 6.5 min.", "BoltzTraP2, band interpolation and Boltzmann transport (24 atoms, 10 bands, 705 irreducible k-points): 14 s on 4 vCPUs (AMD EPYC).", "Together these used 1.7 vCPU-hours."]}}